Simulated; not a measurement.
{"formula": "Sr2PtH6", "space_group": "Cmce", "property": "Bader charges", "method": {"name": "r²SCAN, with Bader's analysis of the density", "program": "our DFT code", "known_error": "In our tests on over 100 crystals, our DFT code's and VASP's mean charges of an element differed by 0.01 e in the median, and by about 0.3 e at most, in perchlorates, where our DFT code's match a calculation with all the electrons."}, "notes": ["Sites are numbered by element in the order of the structure's list, and are given only where an element's atoms differ by 0.05 e or more.", "A Bader charge is not an oxidation state: in a salt it's usually smaller, and in an alloy it also counts how the atoms share the space.", "Our own script averages the atoms' charges, and gives any maximum of the density on a bond between two like atoms of a non-metal or metalloid to those atoms.", "The values leave out spin–orbit coupling.", "The remaining notes are on the crystal's structure and ground state.", "The gap in r²SCAN is typically 20 to 30% too narrow, by our tests."], "values": {"mean_charges_e": {"Sr": 1.52, "Pt": -0.37, "H": -0.45}, "charges_of_unlike_sites_e": {"H1": -0.33, "H2": -0.73, "H3": -0.28}, "mean_basin_volumes_Å3": {"Sr": 18.1, "Pt": 23.0, "H": 8.2}}, "structure": {"cell": {"a": 13.767, "b": 5.621, "c": 5.621}, "sites": [["Sr", "8d", 0.3544, 0, 0], ["Pt", "4a", 0, 0, 0], ["H", "8d", 0.1199, 0, 0], ["H", "8e", 0.25, 0.2494, 0.25], ["H", "8f", 0, 0.2119, 0.7878]], "relaxed_in": "r²SCAN", "starting_structure": "a calculated one from the Materials Project"}, "ground_state": {"method": "r²SCAN", "program": "our DFT code", "energy_above_hull_meV_per_atom": 0, "magnetic_order": "none"}, "run_times": {"this_property": ["Our DFT code, r²SCAN single point with Bader charges (18 atoms, 200 k-points): 22 s on 4 vCPUs (Intel Xeon)."]}}